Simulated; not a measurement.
{"formula": "FrTl3Cl8", "space_group": "P-3m1", "property": "relaxed structure and formation energy", "method": {"name": "r²SCAN+rVV10", "program": "our DFT code", "known_error": "On compounds with a large volume per atom in our tests, it missed measured formation enthalpies by 0.06 eV per atom and volumes by 1.7% on average."}, "notes": ["A learned potential took the relaxation's first steps, and DFT finished it. No distortion of lower symmetry was looked for, except any that an order of spins or orbitals brings, so the crystal may be unstable against one.", "The values with spin–orbit coupling rest on a further run, with no atom moved. All the others leave it out. In our tests on six compounds, our DFT code and VASP differed by 0.01 eV per atom on average in the coupling's effect on the formation energy.", "The hull is built from a list of measured and predicted phases of these elements, in the same method. Most of those were relaxed by a learned potential and then loosely by DFT, which in a few left the potential's cell as it was.", "A label such as Tl1 counts that element's sites, in the structure's order.", "The formation energy is relative to bcc Fr (a calculated form, as the solid has never been made), hcp Tl and Cl₂ molecules.", "Our list of phases has no other structure of this formula, so none was compared.", "Nearly all the compounds of Fr from which the hull is built are copies of like elements' compounds, so a missing competing phase is likelier than usual.", "Francium has no stable isotope, so this crystal is radioactive.", "The gap of a halide in r²SCAN+rVV10 is typically 25 to 35% too narrow, by our tests."], "structure": {"cell": {"a": 7.572, "c": 10.441}, "sites": [["Fr", "1a", 0, 0, 0], ["Tl", "1b", 0, 0, 0.5], ["Tl", "2d", "1/3", "2/3", 0.1925], ["Cl", "2d", "1/3", "2/3", 0.9597], ["Cl", "6i", 0.1592, 0.8408, 0.2776]], "relaxed_in": "r²SCAN+rVV10", "before_relaxation": {"source": "a guess, made by putting other elements into another crystal's structure, with its cell estimated from like compounds, by learned potentials and a fit to DFT's volumes", "space_group": "P-3m1", "cell": {"a": 7.7, "c": 10.444}, "sites": [["Fr", "1a", 0, 0, 0], ["Tl", "1b", 0, 0, 0.5], ["Tl", "2d", "1/3", "2/3", 0.1892], ["Cl", "2d", "1/3", "2/3", 0.9551], ["Cl", "6i", 0.16, 0.84, 0.2718]]}}, "values": {"formation_energy_eV_per_atom": -1.154, "energy_above_hull_meV_per_atom": 108, "band_gap_eV": 2.35, "gap_is_direct": false, "least_direct_gap_eV": 2.44, "density_g_per_cm3": 3.59, "volume_Å3_per_atom": 43.2, "magnetic_order": "none", "formation_energy_with_spin_orbit_eV_per_atom": -1.129, "band_gap_with_spin_orbit_eV": 2.33, "least_direct_gap_with_spin_orbit_eV": 2.39, "dimensions_of_bonding": 3, "is_polar": false, "nearest_neighbours_Å": {"Tl–Cl": 2.43, "Fr–Cl": 3.57}, "neighbours": {"Fr": "12 Cl (6 at 3.57 and 6 at 4.39 Å) [distorted FrCl₁₂ icosahedron]", "Tl1": "6 Cl at 3.12 Å", "Tl2": "4 Cl (1 at 2.43 and 3 at 2.45 Å) [TlCl₄ tetrahedron]", "Cl1": "1 Tl at 2.43 Å and 3 Fr at 4.39 Å", "Cl2": "2 Tl at 2.45 and 3.12 Å (153° apart) and 1 Fr at 3.57 Å"}, "lowest_mixture_of_other_formulas": [{"formula": "Fr3Tl2Cl9", "space_group": "R-3c", "share_of_atoms": 0.389, "formation_energy_eV_per_atom": -1.622, "structure_is_by_analogy": true}, {"formula": "TlCl3", "space_group": "C2/m", "share_of_atoms": 0.333, "formation_energy_eV_per_atom": -0.939, "structure_is_from": "the Materials Project"}, {"formula": "Tl2Cl3", "space_group": "Pnma", "share_of_atoms": 0.278, "formation_energy_eV_per_atom": -1.147, "structure_is_from": "the Materials Project"}], "energy_above_that_mixture_meV_per_atom": 108}, "notes_on_the_results": {"notes": ["Through its 6 Cl, Tl1 shares corners with 6 Tl (Tl–Cl–Tl 153°). Through its 4 Cl, Tl2 shares corners with 3 Tl (Tl–Cl–Tl 153°). That count leaves out Fr.", "The relaxed crystal is itself among the listed phases, one built by analogy with a form of CsTl₃Cl₈.", "No moments survive from a start with parallel spins.", "The band gap is indirect, from K to A. The least direct gap lies at A."]}, "run_times": {"relaxation_and_ground_state": ["The learned potential PET-MAD, first guess at the structure, which DFT may not use (12 atoms): 14 s on 4 vCPUs (AMD EPYC).", "Our DFT code, r²SCAN+rVV10 single point, 2 runs (12 atoms, 18 k-points): 38 s (spin-polarised) and 42 s on 4 vCPUs.", "Our DFT code, r²SCAN+rVV10 relaxation (12 atoms, 18 k-points, 8 steps): 3.9 min on 4 vCPUs (Intel Xeon).", "Our DFT code, r²SCAN+rVV10 relaxation (12 atoms, 100 k-points, 2 steps): 37 s on 16 vCPUs (Intel Xeon).", "Our DFT code, r²SCAN+rVV10 single point with band energies (12 atoms, 18 k-points, bands at 25 k-points): 16 s on 16 vCPUs (Intel Xeon).", "Our DFT code, r²SCAN+rVV10 single point with band energies (12 atoms, 18 k-points, bands at 8 k-points): 43 s on 4 vCPUs (Intel Xeon).", "Our DFT code, r²SCAN+rVV10+SOC single point with band energies (12 atoms, 18 k-points, bands at 9 k-points): 80 s on 16 vCPUs (Intel Xeon).", "Together these used 60 vCPU-minutes."]}}